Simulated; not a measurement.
{"formula": "LaAg3In2", "space_group": "C2/m", "property": "orbital make-up of the electronic states", "method": {"name": "r²SCAN, with Löwdin's projections of the states", "program": "our DFT code", "known_error": "In our tests on 61 crystals, our DFT code and VASP agreed within 0.05 eV on a centre and 1 point on a share nine times in ten, but another choice of orbitals often changes a share by 10 to 60% of itself, and typically moves a centre by 0.1 eV, or by 0.3 for an early metal's d and 0.7 for a metal's p."}, "notes": ["Our DFT code projects the states on free atoms' orbitals, made orthogonal by Löwdin's method, and our own script averages over energy, so counts and shares are approximate.", "A shell's centre is the mean energy of the middle 80% of its filled states, over all its element's atoms, and its marks are the means around their 10% and 90% points. Its count includes its share of the bonds, so a formally empty shell has one too.", "Energies are from the Fermi level, and states are counted down to −12 eV, or −17 for La 5d, In 5s and In 5p. A shell may have gaps between its marks, so its centre is a mean and needn't be a level. Weight in a distant band can pull a mark far out, and the centre too.", "Densities of states are of both spins, and are converged to about 5%, except beside narrow peaks and in dips. Those at the Fermi level are averaged over about 0.1 eV, so beside a steep edge they take in its tail.", "The rest of the states lies in shells that aren't named, such as most elements' outer s, or in no orbital, as between the atoms. Most metals' empty p shells aren't projected on, so their neighbours' counts and shares take in part of that weight.", "The d shell of La is wide enough to take in part of the neighbours' states, so its weight in the filled states and at the Fermi level can be too high.", "The f shell of La is empty in the free atom, so its count is mixed in from other states, and its weight in the filled states and at the Fermi level depends much on the projection.", "These states are calculated without spin–orbit coupling, which would split In 5p."], "caution": "The crystal's structure or ground state is in some doubt; see the notes after the results.", "values": {"filled_shells": {"La 5d": {"electrons_per_atom": 2.2, "centre_eV": -2.14, "lower_mark_eV": -6.0, "upper_mark_eV": -0.3}, "La 4f": {"electrons_per_atom": 0.1, "centre_eV": -1.8, "lower_mark_eV": -5.3, "upper_mark_eV": -0.2}, "Ag 4d": {"electrons_per_atom": 9.8, "centre_eV": -5.08, "lower_mark_eV": -5.9, "upper_mark_eV": -4.2}, "In 5s": {"electrons_per_atom": 1.3, "centre_eV": -5.76, "lower_mark_eV": -7.7, "upper_mark_eV": -1.8}, "In 5p": {"electrons_per_atom": 2.4, "centre_eV": -2.45, "lower_mark_eV": -5.9, "upper_mark_eV": -0.4}}, "states_at_the_fermi_level_per_eV_per_atom": 0.34, "mean_states_per_eV_per_atom_in_ranges_from_the_fermi_level": {"−1.5 to 0 eV": 0.46, "−0.3 to 0 eV": 0.39, "0 to 0.3 eV": 0.33, "0 to 1.5 eV": 0.48}, "shares_at_the_fermi_level_percent": {"La 5d": 38, "In 5p": 37, "Ag 4d": 6, "In 5s": 5, "La 4f": 4, "the rest": 11}, "states_at_the_fermi_level_per_eV_per_atom_of_its_element": {"La 5d": 0.78, "La 4f": 0.073, "Ag 4d": 0.042, "In 5s": 0.049, "In 5p": 0.38}}, "structure": {"cell": {"a": 17.432, "b": 4.772, "c": 6.67, "beta": 102.16}, "sites": [["La", "4i", 0.1204, 0, 0.1491], ["Ag", "4i", 0.0688, 0, 0.6511], ["Ag", "4i", 0.3036, 0, 0.0803], ["Ag", "4i", 0.3682, 0, 0.4975], ["In", "4i", 0.2307, 0, 0.6604], ["In", "4i", 0.4853, 0, 0.2159]], "relaxed_in": "r²SCAN", "starting_structure": "a calculated one from the Alexandria database"}, "ground_state": {"method": "r²SCAN", "program": "our DFT code", "energy_above_hull_meV_per_atom": 12, "magnetic_order": "none"}, "notes_on_the_results": {"notes": ["Within 1.5 eV of the Fermi level the density of states, per eV and atom and averaged over about 0.1 eV, is highest (0.77) at the upper end of that range. Within 1.5 eV of the Fermi level it is lowest (0.30) at +0.30 eV.", "The remaining notes are on the crystal's structure and ground state.", "Another structure of this formula, one built by analogy with a form of LaAg₃Al₂, in space group Cmmm, lies 8 meV per atom below the crystal."]}, "run_times": {"this_property": ["Our DFT code, r²SCAN single point with density of states (12 atoms, 384 k-points, 1,960-point k-mesh for the density of states): 2.6 min on 16 vCPUs (Intel Xeon)."]}}